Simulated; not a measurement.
{"formula": "Sc3MgN", "space_group": "C2/m", "property": "plasma frequency and Fermi velocity", "method": {"name": "r²SCAN", "program": "The DFT code and BoltzTraP2 26.3.1", "known_error": "In our tests on 28 metals, its plasma frequencies missed the measured ones by 13% in the median and were mostly too high, most of all in the magnets Fe and FeSn, at 1.7 and 2.6 times the measured."}, "notes": ["BoltzTraP2 interpolated the bands from 2378 irreducible k-points. The sums over the Fermi surface are at 300 K, without spin–orbit coupling. The plasma frequency is Drude's, unscreened. All electrons are taken to have one mean free path λ, which isn't calculated. Correlations that make electrons heavier are left out.", "These are the figures of the magnetic order that is given, and can change much with that order."], "caution": "The crystal's structure or ground state is in some doubt; see the notes after the results.", "structure": {"cell": {"a": 10.501, "b": 4.507, "c": 8.861, "beta": 114.82}, "sites": [["Sc", "4i", 0.1082, 0, 0.1742], ["Sc", "4i", 0.1305, 0, 0.6918], ["Sc", "4i", 0.36, 0, 0.0621], ["Mg", "4i", 0.3723, 0, 0.5557], ["N", "4i", 0.1216, 0, 0.9289]], "relaxed_in": "r²SCAN", "starting_structure": "a calculated one from the Alexandria database"}, "values": {"plasma_frequency_eV": 1.58, "rms_fermi_velocity_1e5_m_per_s": 1.99, "resistivity_times_mean_free_path_1e-16_ohm_m2": 42.3, "lowest_plasma_frequency_eV": 1.17, "highest_plasma_frequency_eV": 1.77, "resistivity_times_mean_free_path_along_best_axis_1e-16_ohm_m2": 33.5, "resistivity_times_mean_free_path_along_worst_axis_1e-16_ohm_m2": 71.5, "spin_polarisation_of_current_percent": -2}, "ground_state": {"method": "r²SCAN", "program": "dft", "energy_above_hull_meV_per_atom": 73, "magnetic_order": "ferromagnetic", "kind_of_order_is_decided_in_this_method": false}, "notes_on_the_results": {"notes": ["The plasma frequency is 1.77 eV along b, 1.72 at 5° from a and 1.17 at 5° from the normal to the ab plane, with a root mean square of 1.58.", "The resistivity times λ is 33.5 × 10⁻¹⁶ Ω m² along b, 36.9 at 7° from a and 71.5 at 7° from the normal to the ab plane, with a harmonic mean of 42.3.", "The mean plasma frequency is 1.10 eV for the majority spin and 1.13 eV for the minority spin, which add in squares. In these sums the two spins have 0.24 and 0.22 states per eV and atom, with root-mean-square velocities of 1.94 and 2.03 × 10⁵ m/s. With one relaxation time, the current's spin polarisation is 2%, in favour of the minority spin.", "The remaining notes are on the crystal's structure and ground state.", "The crystal lies 73 meV per atom above another structure of this formula, one from Alexandria in space group Pm-3m.", "The magnetic order is undecided, since the lowest states are too close to rank with confidence. DFT often gives a metal weak moments that the real one lacks, so this one's may not be real."]}, "run_times": {"this_property": ["r²SCAN single point with band energies, 9 runs (10 atoms, 512 k-points, spin-polarised): from 35 s (bands at 116 k-points) to 63 s (bands at 793 k-points) on 16 vCPUs, summing to 7.3 min.", "BoltzTraP2, band interpolation and Boltzmann transport, 4 runs (10 atoms): from 3 s (12 bands, 116 irreducible k-points) to 25 s (11 bands, 2,378 irreducible k-points) on 4 vCPUs (AMD EPYC), summing to 37 s.", "Together these used 2.0 vCPU-hours."]}}